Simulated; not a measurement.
{"formula": "MoCrRhIr", "space_group": "Pmmm", "property": "magnetic ground state among collinear orders", "method": {"name": "r²SCAN", "program": "dft", "known_error": "On metals of V to Ni other than oxides and halides in our tests, it told rightly whether a magnet has a net moment or is an antiferromagnet in 82 of 96, made strong magnets' net moments 14% too large on average, and gave moments to 13 of 22 that have no magnetic order. Its competing phases and elements may have used any of our builds. Put on one zero, their energies agreed within 0.13 meV per atom in nine of ten, but about one magnetic run in fifty ended in another state."}, "notes": ["The moments are spins alone, and a site's is that within a sphere whose radius is about 0.4 of its atom's shortest bond.", "The values with spin–orbit coupling rest on a further run, with no atom moved and the spins started along c. All the others leave it out.", "Moments that are too large can reverse the polarisation's sign, as they do in iron.", "r²SCAN puts the magnetic metals Cr, Fe and Co too low in energy beside many of their compounds, so one that has been made can seem unstable, most of all where that element is among its competing phases.", "In our tests r²SCAN made most magnetic metals' net moments too large, a few by over half. A weak moment can be several times too large, and even a large one may not be real."], "caution": "Some of these results are doubtful; see the notes after them.", "values": {"magnetic_order": "ferrimagnetic", "kind_of_order_is_decided_in_this_method": true, "net_moment_μB_per_formula_unit": 1.58, "magnetisation_T": 0.33, "site_moments_μB": {"Mo": -0.68, "Cr": 2.46, "Rh": -0.15, "Ir": -0.12}, "spin_polarisation_at_fermi_level_percent": -39, "with_spin_orbit": {"sizes_of_spin_moments_μB": {"Mo": 0.66, "Cr": 2.44}, "net_spin_moment_μB_per_formula_unit": 1.58}, "without_it_on_the_same_k_points": {"sizes_of_spin_moments_μB": {"Mo": 0.68, "Cr": 2.46}, "net_spin_moment_μB_per_formula_unit": 1.59}, "list_of_orders": [{"order": "parallel spins on Cr with Mo opposed", "energy_meV_per_magnetic_atom": 0}, {"order": "spins opposed in all of the Cr–Cr pairs at 3.79 Å, all at 3.84 Å and all at 3.87 Å", "energy_meV_per_magnetic_atom": 11.7}, {"order": "spins opposed in half of the Cr–Cr pairs at 3.79 Å, all at 3.84 Å and all at 3.87 Å", "energy_meV_per_magnetic_atom": 27}, {"order": "spins opposed in none of the Cr–Cr pairs at 3.79 Å, all at 3.84 Å and all at 3.87 Å", "energy_meV_per_magnetic_atom": 93}]}, "structure": {"cell": {"a": 3.793, "b": 3.838, "c": 3.865}, "sites": [["Mo", "1a", 0, 0, 0], ["Cr", "1g", 0, 0.5, 0.5], ["Rh", "1d", 0.5, 0, 0.5], ["Ir", "1f", 0.5, 0.5, 0]], "relaxed_in": "r²SCAN", "starting_structure": "a calculated one from the Alexandria database"}, "ground_state": {"method": "r²SCAN", "program": "dft", "energy_above_hull_meV_per_atom": 71}, "notes_on_the_results": {"notes": ["By their coarse meshes of k-points, the list's energies can be several meV off.", "The polarisation is averaged over about 0.1 eV, and is negative since it favours the minority spin.", "This is the lowest state found from 11 collinear starts. The list's distances and energies, per Cr, are from rougher runs with fewer k-points, on the structure relaxed from parallel spins. With the two compared states relaxed and with the full k-points, the best other state whose large spins aren't parallel lies 8.9 meV per Cr higher. The list leaves out further states, from +107 up."]}}